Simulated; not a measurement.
{"formula": "YCoSi", "space_group": "Pnma", "property": "Bader charges", "method": {"name": "r²SCAN, with Bader's analysis of the density", "program": "our DFT code", "known_error": "In our tests on over 100 crystals, our DFT code's and VASP's mean charges of an element differed by 0.01 e in the median, and by about 0.3 e at most, in perchlorates, where our DFT code's match a calculation with all the electrons."}, "notes": ["A Bader charge is not an oxidation state: in a salt it's usually smaller, and in an alloy it also counts how the atoms share the space.", "Our own script averages the atoms' charges, and gives any maximum of the density on a bond between two like atoms of a non-metal or metalloid to those atoms.", "Electrons between the atoms, as in an electride, count as an atom's unless the density has a maximum there.", "The remaining notes are on the crystal's structure and ground state.", "r²SCAN puts the magnetic metals Cr, Fe and Co too low in energy beside many of their compounds, so one that has been made can seem unstable, most of all where that element is among its competing phases.", "r²SCAN can give a metal moments that are too large, or that the real one lacks, and can choose the wrong order."], "caution": "The crystal's structure or ground state is in some doubt; see the notes after the results.", "structure": {"cell": {"a": 6.907, "b": 4.207, "c": 6.933}, "sites": [["Y", "4c", 0.0192, 0.25, 0.193], ["Co", "4c", 0.3473, 0.25, 0.9311], ["Si", "4c", 0.194, 0.25, 0.603]], "relaxed_in": "r²SCAN", "starting_structure": "a calculated one from the Materials Project"}, "values": {"mean_charges_e": {"Y": 1.59, "Co": -0.69, "Si": -0.9}, "mean_basin_volumes_Å3": {"Y": 14.7, "Co": 15.9, "Si": 19.8}}, "ground_state": {"method": "r²SCAN", "program": "our DFT code", "energy_above_hull_meV_per_atom": 51, "magnetic_order": "antiferromagnetic"}, "notes_on_the_results": {"notes": ["The remaining notes are on the crystal's structure and ground state.", "The crystal lies 51 meV per atom above another structure of this formula, one built by analogy with a form of TbCoSi, in space group P4/nmm."]}, "run_times": {"this_property": ["Our DFT code, r²SCAN single point with Bader charges (12 atoms, 432 k-points, spin-polarised): 77 s on 16 vCPUs (AMD EPYC)."]}}